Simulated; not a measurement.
{"formula": "CrTiSnO6", "space_group": "P4_2nm", "property": "lattice thermal conductivity", "of": {"temperature_K": 300}, "method": {"name": "harmonic phonons by finite displacements in r²SCAN+U", "program": "Our DFT code for the forces and phonopy 4.13 for the interpolation, with our own scripts for the force constants and sums", "known_error": "In our tests of r²SCAN, 11 of 136 crystals with a measured structure had an imaginary mode, and in 7 crystals whose lowest mode was at 20i to 73i cm⁻¹, VASP's lay within 9 cm⁻¹ of it."}, "notes": ["The values leave out spin–orbit coupling.", "The remaining notes are on the crystal's structure and ground state.", "r²SCAN+U can choose the wrong magnetic order, or give one to a crystal that really has none."], "caution": "The crystal's structure or ground state is in some doubt; see the notes after the results.", "structure": {"cell": {"a": 4.584, "c": 9.134}, "sites": [["Cr", "2a", 0, 0, 0], ["Ti", "2a", 0, 0, 0.3295], ["Sn", "2a", 0, 0, 0.6675], ["O", "4c", 0.1868, 0.1868, 0.166], ["O", "4c", 0.1991, 0.1991, 0.8433], ["O", "4c", 0.2078, 0.2078, 0.4952]], "relaxed_in": "r²SCAN+U (U = 1 eV on Cr and 1.4 eV on Ti)", "starting_structure": "a calculated one from the Alexandria database"}, "values": {"conductivity_W_per_m_K": null}, "ground_state": {"method": "r²SCAN+U", "program": "our DFT code", "energy_above_hull_meV_per_atom": 67, "magnetic_order": "ferromagnetic", "kind_of_order_is_decided_in_this_method": false}, "notes_on_the_results": {"notes": ["No conductivity was calculated, since the Boltzmann equation needs every phonon to be real.", "There are imaginary modes at 1 of the 6 wavevectors that were calculated. The lowest calculated mode is 51i cm⁻¹ at Z. It has 32% of its kinetic energy on Ti, 27% on Sn, 26% on O and 15% on Cr, and moves the atoms mostly perpendicular to c. Ti moves furthest. So the crystal would distort at 0 K, unless zero-point motion prevents it. Heat can make such a structure stable, which harmonic phonons can't show.", "The remaining notes are on the crystal's structure and ground state.", "The magnetic order is undecided, since the lowest states are too close to rank with confidence.", "The gap depends on the order: in r²SCAN+U and on the same k-points, another state, with opposed spins and no net moment, has a gap that is 0.28 eV wider.", "In our tests on oxides of tetravalent or pentavalent Cr, so narrow a gap in r²SCAN with a U was typically a quarter of HSE06's. So it may be several times too narrow, though the only one that we could set against measurement was too wide."]}, "run_times": {"this_property": ["Our DFT code, r²SCAN+U single point, 74 runs (spin-polarised): from 30 s (18 atoms, 512 k-points) to 5.4 min (36 atoms, 256 k-points) on 16 vCPUs (AMD EPYC), summing to 4.5 h.", "Our DFT code, PBEsol+U single point, 10 runs (18 atoms, spin-polarised): from 9 s (32 k-points, light settings) to 37 s (75 k-points) on 4 vCPUs (AMD EPYC), summing to 3.0 min.", "Our DFT code, PBEsol+U search for the lowest filling of the orbitals, 2 runs (18 atoms, 18 k-points, spin-polarised, light settings): 7 to 47 s each on 4 vCPUs (AMD EPYC).", "Our DFT code, PBEsol+U relaxation (18 atoms, 100 k-points, spin-polarised, 5 steps): 13 s on 16 vCPUs (AMD EPYC).", "Our DFT code, PBEsol+U single point with band energies (18 atoms, 192 k-points, bands at 73 k-points, spin-polarised): 20 s on 16 vCPUs (AMD EPYC).", "Our DFT code, PBEsol+U single point with band energies, 2 runs (18 atoms, 192 k-points, bands at 6 k-points, spin-polarised): 24 to 26 s each on 4 vCPUs (AMD EPYC).", "Our DFT code, PBEsol+U DFPT permittivity and Born charges with their ground state (18 atoms, 192 k-points, further k-points of its own for the field's response, spin-polarised): 70 s on 16 vCPUs (AMD EPYC).", "phonopy, phonon spectrum and thermal properties from given force constants (18 atoms): 2 s on 4 vCPUs (AMD EPYC).", "phonopy, phonon density of states from given force constants (18 atoms): 2 s on 4 vCPUs (AMD EPYC).", "Together these used 73 vCPU-hours."]}}